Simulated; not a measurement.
{"formula": "Ce4UO8S2", "space_group": "R-3m", "property": "Bader charges", "method": {"name": "r²SCAN+rVV10, with Bader's analysis of the density", "program": "our DFT code", "known_error": "In our tests on over 100 crystals, our DFT code's and VASP's mean charges of an element differed by 0.01 e in the median, and by about 0.3 e at most, in perchlorates, where our DFT code's match a calculation with all the electrons."}, "notes": ["Sites are numbered by element in the order of the structure's list, and are given only where an element's atoms differ by 0.05 e or more.", "A Bader charge is not an oxidation state: in a salt it's usually smaller, and in an alloy it also counts how the atoms share the space.", "Our own script averages the atoms' charges, and gives any maximum of the density on a bond between two like atoms of a non-metal or metalloid to those atoms.", "Electrons between the atoms, as in an electride, count as an atom's unless the density has a maximum there.", "The values leave out spin–orbit coupling.", "The remaining notes are on the crystal's structure and ground state.", "r²SCAN leaves the 4f electron of trivalent Ce at the Fermi level, which can make an insulator a metal. A partly filled 4f shell has several states in r²SCAN, and a calculation can end in one that is up to 0.1 eV per atom above the lowest.", "A partly filled 5f shell has several states in r²SCAN, and a calculation can end in one that is up to 0.1 eV per atom above the lowest, with another gap and another ranking of the magnetic orders.", "The ground state's moments on uranium are the spins alone, without the orbital moments that spin–orbit coupling brings. The real moments on uranium, and their order, may be quite different, or they may vanish.", "r²SCAN+rVV10 can give a metal moments that are too large, or that the real one lacks, and can choose the wrong order."], "caution": "The crystal's structure or ground state is in some doubt; see the notes after the results.", "values": {"mean_charges_e": {"Ce": 2.23, "U": 2.83, "O": -1.24, "S": -0.91}, "charges_of_unlike_sites_e": {"Ce1": 2.15, "Ce2": 2.31, "O1": -1.22, "O2": -1.27, "O3": -1.22, "O4": -1.24}, "mean_basin_volumes_Å3": {"Ce": 16.2, "U": 14.7, "O": 12.7, "S": 29.8}}, "structure": {"cell": {"a": 3.893, "c": 54.942}, "sites": [["Ce", "6c", 0, 0, 0.2211], ["Ce", "6c", 0, 0, 0.3895], ["U", "3a", 0, 0, 0], ["O", "6c", 0, 0, 0.0385], ["O", "6c", 0, 0, 0.264], ["O", "6c", 0, 0, 0.3448], ["O", "6c", 0, 0, 0.4321], ["S", "6c", 0, 0, 0.1399]], "relaxed_in": "r²SCAN+rVV10", "starting_structure": "a calculated one, made by putting other elements into a structure from the Materials Project or the Crystallography Open Database and relaxing it with the learned potential PET-OMat"}, "ground_state": {"method": "r²SCAN+rVV10", "program": "our DFT code", "energy_above_hull_meV_per_atom": 72, "magnetic_order": "ferromagnetic", "kind_of_order_is_decided_in_this_method": false}, "notes_on_the_results": {"notes": ["The remaining notes are on the crystal's structure and ground state.", "The crystal's relaxation moved far from the starting structure.", "The magnetic order is undecided, since an order that lay near or below parallel spins in rougher runs has no final run on this structure.", "A distortion to a lower symmetry shifts atoms by up to 0.02 Å, which is averaged out in the structure that is given.", "The ground state's Fermi level lies about 0.9 eV above a gap of about 0.3 eV, with 2 electrons between them for every 15 atoms. r²SCAN puts the filled 5f levels of uranium too high and the empty ones too low, which can close a gap, and then makes its magnetic order unreliable. Such salts are usually insulators, so the real crystal may well have a gap."]}, "run_times": {"this_property": ["Our DFT code, r²SCAN+rVV10 single point with Bader charges, with its SCF unconverged (30 atoms, 196 k-points, spin-polarised): 25 min on 16 vCPUs (Intel Xeon).", "Our DFT code, r²SCAN+rVV10 single point with Bader charges (30 atoms, 196 k-points, spin-polarised): 40 min on 32 vCPUs (Intel Xeon).", "Together these used 28 vCPU-hours."]}}